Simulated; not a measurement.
{"material": "amorphous SiO₂/largely crystalline HfO₂ with an oxide layer of 75% Gd and 25% Sr", "family": "dipole layers between amorphous silica and largely crystalline hafnia", "design": {"dopant": "Sr", "codopant": "Gd", "share": 75}, "added_cations_1e14_per_cm2": {"Gd": 5.44, "Sr": 1.81}, "method": "Learned potentials made this structure. NEP89 quenched the two films, and PET-MAD relaxed them, and then, with every mass set to 25 u, melted the middle of the stack at 5000 K, held it at 3200 K for 4.5 ps, cooled it to 1400 K in 9 ps and then to 100 K, and relaxed it. r²SCAN in VASP at 420 eV (PAW, Γ point, dipole correction) then relaxed it for up to 12 steps, towards 0.12 eV/Å. Atoms tagged 0 stayed where the potentials put them, and those tagged 2 moved as one body. A threshold shift is the vacuum step of a blank, which is the same stack with a layer of HfO₂, less this stack's. The learned potential is poor for open 4f shells, so it melted Y in place of Gd, and only the DFT relaxation tells the two apart. There Gd is trivalent, with its 4f electrons held in the core, so their levels are left out of the gap. Our DFT code has no PAW file of Eu, Gd or Yb with 4f in the core, so VASP calculated these cells. The undoped ones are our DFT code's.", "check_against_measurements": "This method missed its check: for six elements, differences between mean shifts were 0.32 V off, where 0.25 was allowed and predicting no change gives 0.44. That supports a large change's direction, and not its size. The other quantities are unchecked. Measured with Gd alone, in other stacks: about −0.35 V from a cap of unknown dose, though +0.11 V without the gate's silicon overlayer (Caraveo-Frescas et al., Applied Physics Letters, 2012). Measured with Sr alone, in other stacks: the most negative of five caps of unknown dose (Kirsch et al., Applied Physics Letters, 2008), whose shifts were 0.25 to 0.6 V in size (Sivasubramani et al., VLSI Symposium 2007).", "limits": "There is no silicon channel, gate metal or fixed charge, and the layer was put at the interface by hand. The potentials have no explicit long-range electrostatics. PET-MAD's energies favour large dipoles more than r²SCAN's do, so it probably exaggerates differences between layers. The slab's free faces can set its gap. The melt's height is fixed by an assumed volume for each oxide, which the added thickness mostly repeats.", "note": "This is one small glass. Its step scatters from glass to glass by 0.6 to 1.2 V, depending on the layer, so only the mean of many is a prediction. A state's shares are of its weight inside VASP's PAW spheres, and another division would give other shares.", "zero_of_the_shifts": "The blank only adds HfO₂ to HfO₂, which should shift nothing, yet its vacuum step lies 0.26 ± 0.05 V from that of the stack with no layer, for an unknown cause. So the zero of these shifts is unsure by about that much, and those from the blank were mostly more negative than the measured ones.", "threshold_shift_of_all_cells_V": {"mean": -0.618, "standard_error": 0.074, "cells": 128, "mean_from_the_stack_with_no_layer": -0.353}, "r2SCAN": {"vacuum_step_hafnia_less_silica_eV": -0.997, "slab_gap_eV": 4.07, "highest_filled_state_shares": {"Si": 0.01, "O": 0.89, "Hf": 0.0, "Gd": 0.11, "Sr": 0.0}, "lowest_empty_state_shares": {"Si": 0.0, "O": 0.14, "Hf": 0.84, "Gd": 0.01, "Sr": 0.01}, "threshold_shift_V": -0.251, "largest_force_left_eV_per_angstrom": 1.014, "dopants": {"Gd": {"effective_coordination_number": 5.36, "oxygen_bond_angstrom": 2.296, "share_of_its_oxygens_on_Si": 0.74, "share_of_its_oxygens_on_Hf": 0.26}, "Sr": {"effective_coordination_number": 6.12, "oxygen_bond_angstrom": 2.542, "share_of_its_oxygens_on_Si": 0.54, "share_of_its_oxygens_on_Hf": 0.54}}, "Si_O_Si_bridges": 38, "oxygens_on_one_Si": 20, "O_O_bonds": 0}, "structure_from_the_learned_potentials": {"cell_angstrom": [10.5, 10.5, 29.0], "elements": "Si O O O O O O Si O Si O O Si O Si Si O O O O O O O Si O Si Si Si O Si O O Si O Si O O O Si Si O O O O O O Si Si O O O O O O Si Si O O O O O Si Si O O O O Si O Si O Si Hf O O Hf O O Hf Hf Hf O O Hf O O Hf O O O O O O Hf Hf O O Hf O O O O O O O O Hf O O Hf O O Hf Hf O O Hf O O O O O O Hf O Hf O O O Hf O O O Hf Hf Hf Hf O O O O O Hf Hf O Gd O O O O Sr O Gd Gd O Gd O O Gd O Sr Gd O", "tags": "1110101010101110100110010101011000111110100101100001110011010011010000012111122211122211212122121112111211122212212212112221211112122121212122221111111111111111111", "positions_angstrom": [[9.886, 3.747, 15.394], [2.826, 8.527, 11.789], [5.86, 4.22, 14.71], [4.388, 4.452, 6.043], [7.93, 4.671, 12.757], [7.135, 4.186, 5.976], [3.871, 9.898, 15.535], [8.097, 5.47, 6.352], [10.162, 4.327, 16.883], [2.338, 1.19, 5.787], [6.386, 1.498, 9.756], [5.652, 2.505, 7.42], [5.998, 7.716, 9.559], [7.128, 6.521, 9.815], [9.92, 0.636, 15.077], [0.326, 8.301, 8.412], [0.63, 9.789, 11.7], [5.387, 7.601, 8.021], [7.51, 8.94, 6.954], [8.738, 0.069, 10.986], [10.206, 3.59, 19.598], [2.685, 3.723, 7.755], [7.8, 0.941, 7.545], [0.864, 3.124, 11.079], [9.202, 10.196, 5.399], [4.599, 10.255, 13.976], [0.176, 9.542, 5.73], [7.272, 4.846, 14.22], [9.549, 5.746, 5.651], [10.008, 0.367, 12.009], [3.853, 6.417, 13.021], [5.148, 8.707, 5.759], [6.307, 1.23, 8.192], [0.181, 9.492, 7.344], [4.185, 7.77, 12.202], [0.133, 4.522, 11.421], [9.462, 8.37, 9.394], [4.953, 7.551, 10.771], [7.346, 5.098, 9.03], [5.132, 10.328, 6.015], [8.738, 0.188, 16.086], [1.743, 5.409, 5.815], [5.978, 4.854, 8.257], [2.263, 3.344, 11.898], [0.517, 6.892, 7.622], [3.394, 1.826, 9.5], [5.216, 9.554, 16.701], [0.481, 6.482, 6.048], [0.49, 7.967, 5.262], [2.345, 2.781, 5.33], [3.814, 0.568, 5.47], [0.649, 7.061, 11.695], [1.483, 8.469, 9.535], [10.368, 1.927, 11.744], [2.765, 4.144, 6.185], [6.256, 7.944, 6.69], [7.999, 4.19, 10.145], [8.378, 8.1, 11.813], [8.501, 5.274, 7.927], [6.906, 9.05, 9.789], [6.557, 0.323, 5.352], [7.849, 10.387, 6.283], [8.382, 9.007, 10.478], [5.0, 8.802, 13.204], [1.267, 0.123, 5.158], [0.983, 2.728, 9.503], [5.297, 0.058, 7.641], [2.272, 2.344, 8.501], [1.971, 1.234, 7.371], [5.749, 4.013, 6.866], [7.004, 6.656, 6.072], [1.353, 8.421, 11.172], [10.096, 2.132, 23.407], [4.706, 5.96, 17.771], [7.312, 4.021, 20.087], [0.849, 5.411, 19.807], [1.822, 8.964, 17.867], [3.698, 3.88, 23.834], [2.255, 7.379, 22.312], [4.846, 5.629, 23.4], [3.527, 4.018, 17.689], [7.368, 5.608, 17.946], [4.573, 4.143, 19.51], [10.094, 5.631, 23.416], [6.096, 5.63, 21.815], [6.138, 0.379, 23.781], [1.158, 2.137, 19.587], [2.086, 3.892, 20.277], [8.946, 7.382, 23.842], [5.021, 2.962, 17.08], [8.949, 0.388, 23.842], [4.73, 7.317, 19.96], [8.947, 3.88, 23.837], [4.844, 9.126, 23.406], [0.854, 9.358, 19.605], [0.845, 9.124, 21.83], [5.802, 8.298, 15.902], [8.407, 0.184, 18.213], [2.912, 4.8, 15.831], [0.889, 3.882, 23.78], [7.327, 7.324, 20.129], [7.318, 8.852, 17.998], [10.256, 0.735, 18.957], [3.373, 9.128, 22.018], [9.569, 5.97, 19.233], [4.579, 9.109, 18.172], [3.317, 7.393, 18.472], [8.625, 2.132, 22.018], [0.889, 0.381, 23.78], [7.511, 7.381, 22.308], [9.552, 8.885, 18.984], [3.697, 7.379, 23.832], [10.096, 9.13, 23.417], [5.905, 5.576, 19.566], [8.624, 9.133, 22.031], [3.37, 5.63, 22.017], [1.173, 5.899, 16.155], [0.852, 2.13, 21.824], [7.918, 2.237, 17.855], [7.212, 0.156, 19.952], [0.844, 5.634, 21.828], [3.376, 2.128, 22.023], [6.138, 3.886, 23.78], [8.596, 4.037, 18.527], [3.698, 0.377, 23.836], [6.138, 8.843, 19.687], [2.08, 0.376, 20.197], [8.266, 3.818, 15.162], [1.965, 5.699, 18.138], [7.512, 0.382, 22.314], [1.828, 7.438, 20.074], [8.623, 5.632, 22.027], [6.137, 7.376, 23.776], [8.676, 7.279, 18.045], [7.509, 3.882, 22.308], [1.984, 8.872, 15.814], [4.844, 2.129, 23.413], [10.147, 7.197, 16.72], [6.098, 2.136, 21.83], [7.174, 6.395, 14.637], [0.888, 7.382, 23.79], [6.098, 9.125, 21.823], [2.26, 3.879, 22.308], [2.261, 0.378, 22.309], [6.027, 0.395, 17.095], [4.924, 6.2, 15.493], [5.865, 2.58, 12.302], [0.747, 10.294, 15.285], [3.574, 0.548, 13.087], [6.008, 0.398, 14.389], [7.516, 8.783, 14.217], [0.317, 4.768, 14.517], [8.983, 5.95, 11.399], [1.747, 5.508, 12.908], [10.272, 2.209, 15.14], [4.045, 1.974, 11.522], [1.431, 7.281, 14.646], [3.13, 7.342, 16.436], [6.46, 2.19, 15.77], [2.261, 2.519, 18.031], [5.657, 2.045, 19.363], [7.576, 2.407, 11.301], [9.374, 0.284, 13.523]]}, "structure_after_r2SCAN": {"cell_angstrom": [10.5, 10.5, 29.0], "elements": "Si O O O O O O Si O Si O O Si O Si Si O O O O O O O Si O Si Si Si O Si O O Si O Si O O O Si Si O O O O O O Si Si O O O O O O Si Si O O O O O Si Si O O O O Si O Si O Si Hf O O Hf O O Hf Hf Hf O O Hf O O Hf O O O O O O Hf Hf O O Hf O O O O O O O O Hf O O Hf O O Hf Hf O O Hf O O O O O O Hf O Hf O O O Hf O O O Hf Hf Hf Hf O O O O O Hf Hf O Gd O O O O Sr O Gd Gd O Gd O O Gd O Sr Gd O", "tags": "1110101010101110100110010101011000111110100101100001110011010011010000012111122211122211212122121112111211122212212212112221211112122121212122221111111111111111111", "positions_angstrom": [[10.38, 3.304, 15.242], [2.739, 7.855, 11.871], [6.39, 3.926, 14.66], [4.388, 4.452, 6.043], [8.433, 3.789, 12.695], [7.135, 4.186, 5.976], [4.221, 9.425, 15.367], [8.097, 5.47, 6.352], [10.729, 3.863, 16.718], [2.338, 1.19, 5.787], [6.315, 1.47, 9.764], [5.652, 2.505, 7.42], [6.032, 7.705, 9.518], [7.168, 6.538, 9.807], [10.352, 0.2, 14.889], [0.326, 8.301, 8.412], [0.871, 9.698, 11.632], [5.387, 7.601, 8.021], [7.51, 8.94, 6.954], [8.903, -0.027, 10.891], [10.681, 2.97, 19.293], [2.685, 3.723, 7.755], [7.8, 0.941, 7.545], [0.938, 3.034, 11.023], [9.202, 10.196, 5.399], [4.862, 9.842, 13.783], [0.176, 9.542, 5.73], [7.821, 4.356, 14.079], [9.549, 5.746, 5.651], [10.191, 0.23, 11.894], [4.202, 5.922, 12.776], [5.148, 8.707, 5.759], [6.307, 1.23, 8.192], [0.181, 9.492, 7.344], [4.284, 7.382, 12.081], [0.2, 4.442, 11.3], [9.46, 8.368, 9.333], [4.899, 7.444, 10.596], [7.351, 5.107, 9.036], [5.132, 10.328, 6.015], [9.235, -0.369, 15.905], [1.743, 5.409, 5.815], [5.978, 4.854, 8.257], [2.372, 3.228, 11.777], [0.517, 6.892, 7.622], [3.397, 1.805, 9.491], [5.614, 9.029, 16.432], [0.481, 6.482, 6.048], [0.49, 7.967, 5.262], [2.345, 2.781, 5.33], [3.814, 0.568, 5.47], [0.432, 6.968, 11.602], [1.521, 8.367, 9.514], [10.51, 1.797, 11.691], [2.765, 4.144, 6.185], [6.256, 7.944, 6.69], [7.852, 4.167, 10.203], [8.382, 8.05, 11.771], [8.501, 5.274, 7.927], [6.905, 9.052, 9.794], [6.557, 0.323, 5.352], [7.849, 10.387, 6.283], [8.405, 8.934, 10.439], [5.091, 8.363, 13.077], [1.267, 0.123, 5.158], [0.958, 2.667, 9.44], [5.297, 0.058, 7.641], [2.272, 2.344, 8.501], [1.971, 1.234, 7.371], [5.749, 4.013, 6.866], [7.004, 6.656, 6.072], [1.332, 8.214, 11.13], [10.57, 1.507, 23.061], [5.131, 5.408, 17.43], [7.768, 3.43, 19.766], [1.317, 4.768, 19.48], [2.262, 8.438, 17.613], [4.172, 3.256, 23.488], [2.729, 6.754, 21.966], [5.32, 5.004, 23.054], [3.96, 3.446, 17.34], [7.849, 5.041, 17.655], [5.06, 3.542, 19.108], [10.568, 5.006, 23.07], [6.57, 5.005, 21.469], [6.612, -0.246, 23.435], [1.633, 1.528, 19.248], [2.578, 3.263, 19.939], [9.42, 6.757, 23.496], [5.36, 2.295, 16.698], [9.423, -0.237, 23.496], [5.219, 6.71, 19.629], [9.421, 3.255, 23.491], [5.318, 8.502, 23.06], [1.307, 8.774, 19.344], [1.319, 8.5, 21.484], [6.163, 7.751, 15.622], [8.892, -0.397, 17.978], [3.353, 4.304, 15.53], [1.363, 3.258, 23.434], [7.801, 6.728, 19.797], [7.791, 8.272, 17.684], [10.752, 0.119, 18.639], [3.847, 8.503, 21.672], [10.032, 5.358, 18.996], [5.019, 8.553, 17.906], [3.781, 6.818, 18.187], [9.099, 1.507, 21.672], [1.363, -0.244, 23.434], [7.985, 6.756, 21.963], [9.987, 8.307, 18.801], [4.171, 6.754, 23.487], [10.57, 8.506, 23.072], [6.368, 4.98, 19.214], [9.098, 8.508, 21.685], [3.844, 5.005, 21.671], [1.648, 5.418, 15.927], [1.326, 1.505, 21.479], [8.407, 1.644, 17.62], [7.669, -0.452, 19.662], [1.318, 5.009, 21.483], [3.85, 1.503, 21.678], [6.612, 3.261, 23.435], [9.07, 3.465, 18.243], [4.172, -0.248, 23.491], [6.607, 8.246, 19.366], [2.563, -0.221, 19.87], [8.747, 3.435, 15.163], [2.464, 5.133, 17.862], [7.986, -0.243, 21.968], [2.324, 6.844, 19.766], [9.097, 5.008, 21.682], [6.611, 6.751, 23.43], [9.148, 6.71, 17.862], [7.983, 3.258, 21.963], [2.335, 8.409, 15.609], [5.318, 1.504, 23.067], [10.628, 6.692, 16.544], [6.572, 1.511, 21.484], [7.951, 5.991, 13.861], [1.362, 6.757, 23.444], [6.572, 8.5, 21.478], [2.734, 3.254, 21.962], [2.735, -0.247, 21.964], [6.487, -0.166, 16.8], [5.179, 5.748, 15.08], [6.146, 2.119, 12.538], [1.173, 9.82, 14.92], [3.859, 0.191, 12.911], [6.326, -0.142, 14.16], [7.982, 8.453, 14.165], [0.711, 4.347, 14.313], [8.885, 5.778, 11.661], [1.875, 5.432, 12.627], [10.724, 1.755, 15.038], [4.276, 1.828, 11.484], [1.763, 6.852, 14.416], [3.463, 6.825, 16.159], [6.889, 1.677, 15.411], [2.646, 1.984, 17.658], [6.129, 1.438, 19.011], [7.758, 2.178, 11.272], [9.607, 0.043, 13.409]]}, "run_times": ["melt and quench of 2 cells with the learned potential PET-MAD, 64 runs (163 atoms): 2,127 to 6,183 s each on 4 vCPUs (AMD EPYC, Intel Xeon).", "r²SCAN relaxation in VASP, 128 runs (163 atoms): 764 to 6,133 s each on 16 vCPUs (AMD EPYC, Intel Xeon).", "HSE06 single point in VASP, 4 runs (163 atoms): 1,410 to 1,821 s each on 16 vCPUs (AMD EPYC, Intel Xeon)."]}